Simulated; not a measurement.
{"formula": "Ba2CoWO6", "space_group": "Fm-3m", "property": "relaxed structure and ground state", "method": {"name": "B3LYP", "program": "dft", "in_general": "The crystal is relaxed with density functional theory in a plane-wave PAW code, using B3LYP, a hybrid functional that was fitted to molecules, with a fifth of exact exchange, with spin. DFT starts from a learned potential's guess (PET-MAD or PET-OMat) where that lies near the starting structure, and from the starting structure too where the guess goes far. A few collinear magnetic orders are tried wherever a moment survives, and the relaxation keeps the starting symmetry unless such an order lowers it. All this is at 0 K, for perfectly ordered crystals, without zero-point energy, spin–orbit coupling, a Hubbard U or long-range dispersion forces. Here r²SCAN relaxes each crystal first and searches its magnetic orders. B3LYP then relaxes it again on a coarser k-mesh, and its energy is corrected to the usual mesh by the change that r²SCAN shows between the two. In HSE06, where we tested it, that leaves an error of about 2 meV per atom in an insulator, and up to 20 in a metal. Where both functionals give a crystal no moments and a gap of over 0.15 eV, and r²SCAN shows that the coarser mesh displaces its structure, that is corrected in the same way.", "caveats": ["The hcp Co that was compared keeps the crystal's symmetry. In our tests in HSE06, a state of its d orbitals with lower symmetry lay up to 0.11 eV per atom below that, though still above fcc Co."]}, "notes": ["The hcp Co that was compared keeps the crystal's symmetry. In our tests in HSE06, a state of its d orbitals with lower symmetry lay up to 0.11 eV per atom below that, though still above fcc Co."], "structure": {"cell": {"a": 8.201}, "sites": [["Ba", "8c", 0.25, 0.25, 0.25], ["Co", "4a", 0, 0, 0], ["W", "4b", 0.5, 0.5, 0.5], ["O", "24e", 0.2641, 0, 0]], "relaxed_in": "B3LYP", "starting_structure": "a measured one from the Crystallography Open Database", "before_relaxation": {"space_group": "Fm-3m", "cell": {"a": 8.108}, "sites": [["Ba", "8c", 0.25, 0.25, 0.25], ["Co", "4a", 0, 0, 0], ["W", "4b", 0.5, 0.5, 0.5], ["O", "24e", 0.2625, 0, 0]]}}, "values": {"volume_Å3_per_atom": 13.79, "density_g_per_cm3": 7.39, "formation_energy_eV_per_atom": -2.639, "band_gap_eV": 3.21, "least_direct_gap_eV": 3.75, "magnetic_order": "ferromagnetic", "net_spin_moment_μB_per_formula_unit": 3.0, "largest_atomic_spin_moment_μB": 2.65}, "measured": ["Measured at an unlisted temperature: a = 8.108 Å (Martínez-Lope et al., European Journal of Inorganic Chemistry, page 2463, 2002; COD 4031514). The relaxed volume is 3.5% larger. In the measured cell, the relaxed fractional coordinates put every atom within 0.02 Å of its measured place."], "notes_on_the_results": {"notes": ["Relaxed Ba₂CoWO₆: space group Fm-3m, 10 atoms in the primitive cell, 13.79 Å³ per atom, 7.39 g/cm³", "Neighbours: Ba has 12 O at 2.90 Å [BaO₁₂ cuboctahedron]. Co has 6 O at 2.17 Å [CoO₆ octahedron]. W has 6 O at 1.93 Å [WO₆ octahedron]. O has 1 W at 1.93 Å, 1 Co at 2.17 Å (W–O–Co 180°) and 4 Ba at 2.90 Å. The shortest Ba–Co distance is 3.55 Å and Ba–W 3.55 Å.", "Formation energy: −2.639 eV per atom, from bcc Ba (space group Im-3m), ferromagnetic fcc Co (space group Fm-3m; B3LYP puts this form 191 meV per atom lower than hcp Co), bcc W (space group Im-3m) and O₂ molecules.", "Magnetism: ferromagnetic, with a net moment of 3.00 μB per formula unit (μ₀M = 0.254 T). The moments within atomic spheres, whose radii are about 0.4 of each atom's shortest bond and so grow with it, are Co 2.65, O 0.04 μB. r²SCAN searched the magnetic orders from 11 collinear starts, and its best with opposed spins was then relaxed in B3LYP, as were parallel spins. In B3LYP it lies 0.1 meV per Co below them, which is too little to rank them. In r²SCAN itself, the best order with opposed spins lies 1.2 meV per Co above parallel spins.", "r²SCAN had relaxed the crystal to 13.30 Å³ per atom.", "Band gap (B3LYP): 3.21 eV, indirect, from X to Γ. Both edges belong to the minority spin. The least direct gap within one spin is 3.75 eV, at X. On this structure r²SCAN's gap is 0.87 eV, and its least direct gap within one spin is 1.46 eV."]}, "run_times": {"this_calculation": ["r²SCAN single point, 17 runs: from 3 s (10 atoms, 5×5×5 k-mesh, light settings) to 64 s (20 atoms, 32 k-points, spin-polarised) on 4 vCPUs, summing to 5.2 min.", "r²SCAN single point, 5 runs (20 atoms, spin-polarised): from 7 s (54 k-points, light settings) to 1.7 min (150 k-points) on 16 vCPUs, summing to 3.4 min.", "r²SCAN relaxation, 4 runs (spin-polarised): from 25 s (10 atoms, 5×5×5 k-mesh, 7 steps) to 3.6 min (20 atoms, 72 k-points, 6 steps) on 16 vCPUs (AMD EPYC), summing to 5.7 min.", "r²SCAN relaxation, with its SCF unconverged (20 atoms, 72 k-points, spin-polarised): 40 s on 16 vCPUs (AMD EPYC).", "B3LYP single point, with its SCF unconverged, 6 runs (spin-polarised): from 17 s (10 atoms, 4×4×4 k-mesh) to 4.2 min (20 atoms, 32 k-points) on 16 vCPUs, summing to 7.4 min.", "PBEsol+U single point, 6 runs (spin-polarised): from 4 s (10 atoms, 16 k-points) to 22 s (20 atoms, 8 k-points) on 4 vCPUs (AMD EPYC), summing to 55 s.", "PBEsol+U search for the lowest filling of the orbitals, 3 runs (spin-polarised, light settings): from 12 s (10 atoms, 16 k-points) to 47 s (20 atoms, 8 k-points) on 4 vCPUs (AMD EPYC), summing to 71 s.", "B3LYP single point, 3 runs (spin-polarised): from 42 s (10 atoms, 4×4×4 k-mesh) to 5.0 min (20 atoms, 32 k-points) on 16 vCPUs, summing to 6.4 min.", "B3LYP relaxation, 2 runs (spin-polarised, 6 steps): 2.3 min (10 atoms, 4×4×4 k-mesh) and 22 min (20 atoms, 32 k-points) on 16 vCPUs.", "r²SCAN single point with band energies, 2 runs (10 atoms, 7×7×7 k-mesh, spin-polarised): 9 s (bands at 104 k-points) and 20 s (bands at 30 k-points) on 16 vCPUs.", "Together these used 13 vCPU-hours."]}}